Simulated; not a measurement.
{"material": "Fm-3m Co₂MnSn(100) on Pa-3 PdAs₂(100)", "family": "joints between two conductors", "design": {"substrate": "PdAs2", "film": "Co2MnSn", "fit": 1}, "method": "One abrupt interface between two stoichiometric slabs in vacuum, at 0 K, with the film strained to the substrate. Indices are on the axes of each space group's standard setting. Each crystal was relaxed beforehand in r²SCAN+rVV10 in VASP. The learned potential PET-MAD ranked its faces and endings, and with D3 chose the arrangement, and but for magnetic metals and some other magnets set the film's thinning and inner displacements and each slab's far face, which DFT holds as they are. r²SCAN+rVV10 in our DFT code (PAW, 480 eV, dipole correction) relaxed up to 6 Å on each side of the interface, and the same atoms of each slab alone, for up to three pairs of endings. The values are those of the pair with the highest work of separation less the cost of its two cuts, which is the potential's less what the bare slabs gain in DFT.", "check_against_measurements": {"summary": "The works were compared with published values for 30 pairs. The 6 pairs of solid elements, whose values rest on estimated surface energies, were 0.27 J/m² off (root mean square), but the 24 of a metal on a carbide, nitride or boride, mostly measured as liquid drops and then raised by 28% (the median by which the solid metals' calculated surface energies exceed their liquids' measured surface tensions), were 1.3 J/m² too high on average, and their differences hardly beat predicting none (1.15 against 1.26 J/m²). The work functions of 41 faces, nearly all of elements, were 0.31 eV off, and 0.11 eV too low on average. Works between other compounds, and the distance, are unchecked. About a fifth of the library was added after this comparison: most of its magnets, ordered alloys and semimetals, every crystal of over 24 atoms, and those with Pr, Nd or a noble gas.", "properties": {"work of separation": {"bar": "missed, with an error in a change of 1.18 J/m², against a bar of 0.45 and 1.44 for predicting no change", "least_change_taken_as_resolved": "1.45 J/m²"}, "contact potential": {"bar": "missed, with an error in a change of 0.41 eV, against a bar of 0.30 and 0.82 for predicting no change", "least_change_taken_as_resolved": "0.45 eV"}}}, "warnings": ["r²SCAN often makes a magnetic metal's moments too large, as it may Co₂MnSn's.", "Nothing tests how far the two crystals would react in time, or whether this interface could be grown. Other faces, endings or oxygen contents can give very different values."], "substrate": {"formula": "PdAs2", "space_group": "Pa-3", "lattice_lengths_A": [6.01, 6.01, 6.01], "face": "(100)", "cells_in_the_ending": 1, "outer_planes_before_relaxing": "As₂, Pd₂ at 0.7 Å, As₂ at 1.4 Å", "on_the_relaxed_bare_face": "each element's outermost atom lies at a depth of 0.0 Å for As and 0.8 Å for Pd", "bare_work_function_eV": 5.16}, "film": {"formula": "Co2MnSn", "space_group": "Fm-3m", "lattice_lengths_A": [5.935, 5.935, 5.935], "face": "(100)", "cells_in_the_ending": 1, "outer_planes_before_relaxing": "Co₂, MnSn at 1.5 Å, Co₂ at 3.0 Å", "on_the_relaxed_bare_face": "each element's outermost atom lies at a depth of 0.0 Å for Co, 1.6 Å for Sn and 1.6 Å for Mn", "note": "The lattice lengths are the unstrained crystal's, and the bare levels the strained film's.", "bare_work_function_eV": 4.28}, "fit": "2 cells of Co₂MnSn(100) on 1 of PdAs₂(100), with [010] along [010], in 36.1 Å² and 56 atoms; the film is strained by +1.3% and +1.3% in the plane and −1.4% along its normal", "values": {"work_of_separation_J_per_m2": 3.51, "shortest_distance_across_A": 2.25, "contact_potential_eV": -0.88}, "standard_errors": {}, "definitions": {"work_of_separation_J_per_m2": "The energy to part the interface into two relaxed slabs, with the film still strained.", "shortest_distance_across_A": "The shortest distance between an atom of the substrate and one of the film.", "contact_potential_eV": "The film's work function less the substrate's, on the bare faces that join."}, "search": ["the learned potential PET-MAD, with D3's dispersion, relaxed 32 placings of 2 pairs of endings, and has a work of separation of 3.66 J/m² for this one", "PdAs₂ ends, before relaxing and in one cell of its face, in As₂, Pd₂ at 0.7 Å, As₂ at 1.4 Å", "Co₂MnSn ends, before relaxing and in one cell of its face, in Co₂, MnSn at 1.5 Å, Co₂ at 3.0 Å", "the potential has no spin, and was given Ni in place of Co and Cr in place of Mn", "in the search, magnetic Co₂MnSn kept its bulk's structure throughout"], "other_endings": ["in the same DFT with Co₂MnSn ending in MnSn, Co₂ at 1.5 Å, MnSn at 3.0 Å, which ranks 1.75 J/m² behind: contact potential −1.10 eV and work of separation 1.78 J/m², with a bare work function of 4.06 eV for Co₂MnSn and Mn–As nearest across (its joined cell's furthest atom, of As, moved 0.14 Å)"], "bonding": "shortest distance across 2.25 Å (Co–As, the film's atom first); contacts within 1.17 times their covalent radii and 0.7 Å of both atoms' shortest: Co–As 27.7 per nm² at 2.25–2.74 Å, Mn–As 5.5 per nm² at 2.62 Å, Co–Pd 16.6 per nm² at 2.72–2.89 Å", "magnetism": ["bulk Co₂MnSn is ferromagnetic, with 1.0 µB on Co and 3.4 µB on Mn and 5.2 µB for each formula unit, which came lowest from 10 collinear starts in VASP's r²SCAN before it was relaxed, by 96 meV for each magnetic atom; longer and non-collinear orders weren't tried, and the real crystal's may differ", "in our DFT code's spheres, which differ from VASP's, its magnetic atoms nearest the interface have 1.0 to 1.4 µB on Co, against 1.9 µB on Co at the bare face; inside the slab they have 1.1 µB on Co and 3.4 µB on Mn", "with spins started as in the bulk, the joined cell has 45.8 µB, and its parts 48.3"], "moments_of_the_structures_atoms_bohr_magnetons": [0.01, 0.01, -0.0, -0.0, -0.0, -0.0, -0.0, -0.0, -0.0, -0.0, 0.01, 0.01, 0.0, 0.0, 0.01, 0.01, -0.0, -0.0, -0.01, -0.01, -0.01, -0.01, -0.02, -0.02, 3.94, -0.04, 1.31, 1.31, 3.4, -0.06, 1.11, 1.11, 3.42, -0.05, 1.18, 1.17, 3.46, -0.05, 1.37, 1.04, 3.94, -0.04, 1.31, 1.31, 3.4, -0.06, 1.11, 1.11, 3.42, -0.05, 1.17, 1.18, 3.46, -0.05, 1.04, 1.37], "structure": {"cell_A": [[6.01, 0.0, 0.0], [0.0, 6.01, 0.0], [0.0, 0.0, 35.84]], "symbols": "As As Pd Pd As As As As Pd Pd As As As As Pd Pd As As As As Pd Pd As As Mn Sn Co Co Mn Sn Co Co Mn Sn Co Co Mn Sn Co Co Mn Sn Co Co Mn Sn Co Co Mn Sn Co Co Mn Sn Co Co", "substrate_atoms": 24, "positions_from_the_learned_potential_A": [[3.78, 3.87, 6.93], [5.23, 0.87, 6.93], [5.96, 3.07, 7.68], [3.05, 0.06, 7.68], [2.32, 2.39, 8.16], [0.68, 5.4, 8.16], [3.71, 5.3, 9.92], [5.3, 2.3, 9.91], [0.01, 6.0, 10.59], [3.0, 3.0, 10.59], [2.3, 0.7, 11.27], [0.71, 3.71, 11.27], [3.69, 3.69, 12.91], [5.32, 0.68, 12.9], [6.01, 3.0, 13.59], [3.0, 0.0, 13.58], [2.29, 2.28, 14.31], [0.72, 5.29, 14.31], [3.72, 5.14, 15.83], [5.27, 2.13, 15.82], [5.98, 5.89, 16.58], [3.01, 2.88, 16.59], [2.83, 0.55, 17.6], [0.11, 3.56, 17.6], [2.98, 3.53, 28.91], [2.98, 0.53, 28.91], [1.48, 2.03, 27.45], [4.48, 2.03, 27.45], [2.98, 0.53, 25.98], [2.98, 3.53, 25.98], [4.48, 2.03, 24.52], [1.48, 2.03, 24.52], [2.98, 3.53, 23.06], [2.98, 0.53, 23.06], [1.48, 2.03, 21.59], [4.48, 2.03, 21.59], [2.98, 0.53, 20.13], [2.98, 3.53, 20.13], [4.48, 2.03, 18.67], [1.48, 2.03, 18.67], [5.98, 0.53, 28.91], [5.98, 3.53, 28.91], [4.48, 5.04, 27.45], [1.48, 5.04, 27.45], [5.98, 3.53, 25.98], [5.98, 0.53, 25.98], [1.48, 5.04, 24.52], [4.48, 5.04, 24.52], [5.98, 0.53, 23.06], [5.98, 3.53, 23.06], [4.48, 5.04, 21.59], [1.48, 5.04, 21.59], [5.98, 3.53, 20.13], [5.98, 0.53, 20.13], [1.48, 5.04, 18.67], [4.48, 5.04, 18.67]], "relaxed_positions_A": [[3.78, 3.87, 6.93], [5.23, 0.87, 6.93], [5.96, 3.07, 7.68], [3.05, 0.06, 7.68], [2.32, 2.39, 8.16], [0.68, 5.4, 8.16], [3.71, 5.3, 9.92], [5.3, 2.3, 9.91], [0.01, 6.0, 10.59], [3.0, 3.0, 10.59], [2.3, 0.7, 11.27], [0.71, 3.71, 11.27], [3.66, 3.67, 12.89], [5.35, 0.67, 12.89], [6.0, 3.0, 13.56], [3.02, -0.01, 13.56], [2.27, 2.28, 14.32], [0.73, 5.29, 14.32], [3.84, 5.12, 15.78], [5.17, 2.12, 15.78], [6.06, 5.98, 16.65], [2.96, 2.97, 16.65], [2.79, 0.4, 17.48], [0.21, 3.41, 17.48], [3.0, 3.24, 28.83], [3.0, 0.24, 28.83], [1.5, 1.74, 27.37], [4.51, 1.74, 27.37], [3.0, 0.24, 25.91], [3.0, 3.24, 25.91], [4.51, 1.74, 24.44], [1.5, 1.74, 24.44], [3.0, 3.24, 22.98], [3.0, 0.24, 22.98], [1.5, 1.74, 21.49], [4.51, 1.74, 21.51], [3.04, 0.24, 20.08], [3.04, 3.22, 20.04], [4.59, 1.72, 18.43], [1.4, 1.77, 18.6], [6.01, 0.24, 28.83], [6.01, 3.24, 28.83], [4.51, 4.75, 27.37], [1.5, 4.75, 27.37], [6.01, 3.24, 25.91], [6.01, 0.24, 25.91], [1.5, 4.75, 24.44], [4.51, 4.75, 24.44], [6.01, 0.24, 22.98], [6.02, 3.24, 22.98], [4.5, 4.74, 21.51], [1.51, 4.74, 21.49], [5.98, 3.25, 20.09], [5.98, 0.21, 20.04], [1.6, 4.78, 18.6], [4.42, 4.72, 18.43]], "largest_force_eV_per_A": 0.048}, "run_times": ["structure search with the learned potential PET-MAD and D3 (56 atoms): 111 s on 16 vCPUs (AMD EPYC).", "r²SCAN+rVV10 relaxation of a slab in our DFT code, 5 runs (24 to 56 atoms): 42 to 1,902 s each on 16 vCPUs (AMD EPYC, Intel Xeon).", "r²SCAN+rVV10 single point of a slab in our DFT code, 5 runs (24 to 56 atoms): 67 to 512 s each on 16 vCPUs (AMD EPYC, Intel Xeon)."]}